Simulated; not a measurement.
{"formula": "BaWO4", "space_group": "I4_1/a", "property": "shifts of the vibrations at Γ with pressure", "method": {"name": "harmonic modes at Γ, from force constants by perturbation theory in r²SCAN, in cells with 2% less and more volume, with the shape and atoms relaxed", "program": "The DFT code, with our own scripts for the modes and their slopes", "known_error": "In our tests on 14 insulators without moments, half of 62 measured slopes, all under 10 cm⁻¹ per GPa, were met within 0.4, and nine in ten within 1.1."}, "notes": ["A Grüneisen parameter is −d ln ν/d ln V, and a slope is that times the frequency over the bulk modulus, both at zero pressure and 0 K.", "In our tests, two codes' Grüneisen parameters differed by up to 0.15 for lines above 170 cm⁻¹, and mostly by up to 0.4 for those from 90 to 150, and none under 90 was compared. For a line near 90 cm⁻¹ that pressure softens fast, they were −5.9 and −4.4.", "Polar modes are taken at their transverse frequencies.", "The values leave out spin–orbit coupling.", "The remaining notes are on the crystal's structure and ground state.", "In a wide-gap oxide of Ti, V, Nb, Ta, Mo or W, the gap in r²SCAN is typically 0 to 15% below the measured edge of absorption, by our tests."], "values": {"highest_mode_slope_cm-1_per_GPa": 3.4, "highest_mode_gruneisen_parameter": 0.23, "least_gruneisen_parameter_of_modes_from_50_cm-1": -0.33, "modes": [{"frequency_cm-1": 62, "symmetry": "Bg", "allowed_in": "Raman", "gruneisen_parameter": -0.3, "slope_cm-1_per_GPa": -0.3, "kinetic_energy_and_motion": "W 73%, O 15%; shifts WO₄ groups"}, {"frequency_cm-1": 78, "symmetry": "Eg", "allowed_in": "Raman", "gruneisen_parameter": 1.0, "slope_cm-1_per_GPa": 1.2, "kinetic_energy_and_motion": "W 43%, Ba 38%, O 19%"}, {"frequency_cm-1": 101, "symmetry": "Eg", "allowed_in": "Raman", "gruneisen_parameter": 2.6, "slope_cm-1_per_GPa": 4.2, "kinetic_energy_and_motion": "Ba 58%, W 30%"}, {"frequency_cm-1": 102, "symmetry": "Eu", "allowed_in": "infrared", "gruneisen_parameter": 0.6, "slope_cm-1_per_GPa": 0.9, "kinetic_energy_and_motion": "O 50%, Ba 39%"}, {"frequency_cm-1": 115, "symmetry": "Au", "allowed_in": "infrared", "gruneisen_parameter": 2.8, "slope_cm-1_per_GPa": 5.0, "kinetic_energy_and_motion": "Ba 63%, W 31%"}, {"frequency_cm-1": 131, "symmetry": "Bg", "allowed_in": "Raman", "gruneisen_parameter": 2.6, "slope_cm-1_per_GPa": 5.4, "kinetic_energy_and_motion": "Ba 88%"}, {"frequency_cm-1": 134, "symmetry": "Eu", "allowed_in": "infrared", "gruneisen_parameter": 2.2, "slope_cm-1_per_GPa": 4.6, "kinetic_energy_and_motion": "O 57%, Ba 25%, W 17%"}, {"frequency_cm-1": 156, "symmetry": "Ag", "allowed_in": "Raman", "gruneisen_parameter": 1.7, "slope_cm-1_per_GPa": 4.1, "kinetic_energy_and_motion": "O 100%; turns WO₄ groups"}, {"frequency_cm-1": 194, "symmetry": "Eg", "allowed_in": "Raman", "gruneisen_parameter": 2.24, "slope_cm-1_per_GPa": 6.9, "kinetic_energy_and_motion": "O 89%; turns WO₄ groups"}, {"frequency_cm-1": 206, "symmetry": "Bu", "allowed_in": "neither Raman nor infrared", "gruneisen_parameter": 0.35, "slope_cm-1_per_GPa": 1.1, "kinetic_energy_and_motion": "O 100%; turns WO₄ groups"}, {"frequency_cm-1": 268, "symmetry": "Au", "allowed_in": "infrared", "gruneisen_parameter": -0.33, "slope_cm-1_per_GPa": -1.4, "kinetic_energy_and_motion": "O 90%; bends WO₄ groups"}, {"frequency_cm-1": 302, "symmetry": "Eu", "allowed_in": "infrared", "gruneisen_parameter": 0.37, "slope_cm-1_per_GPa": 1.8, "kinetic_energy_and_motion": "O 88%; bends WO₄ groups"}, {"frequency_cm-1": 328, "symmetry": "Bg", "allowed_in": "Raman", "gruneisen_parameter": 0.72, "slope_cm-1_per_GPa": 3.7, "kinetic_energy_and_motion": "O 99%; bends WO₄ groups"}, {"frequency_cm-1": 331, "symmetry": "Ag", "allowed_in": "Raman", "gruneisen_parameter": 0.54, "slope_cm-1_per_GPa": 2.8, "kinetic_energy_and_motion": "O 100%; bends WO₄ groups"}, {"frequency_cm-1": 348, "symmetry": "Bg", "allowed_in": "Raman", "gruneisen_parameter": 0.3, "slope_cm-1_per_GPa": 1.7, "kinetic_energy_and_motion": "O 96%; bends WO₄ groups"}, {"frequency_cm-1": 352, "symmetry": "Eg", "allowed_in": "Raman", "gruneisen_parameter": 0.54, "slope_cm-1_per_GPa": 3.0, "kinetic_energy_and_motion": "O 93%; bends WO₄ groups"}, {"frequency_cm-1": 378, "symmetry": "Au", "allowed_in": "infrared", "gruneisen_parameter": 0.68, "slope_cm-1_per_GPa": 4.1, "kinetic_energy_and_motion": "O 98%; bends WO₄ groups"}, {"frequency_cm-1": 385, "symmetry": "Bu", "allowed_in": "neither Raman nor infrared", "gruneisen_parameter": 0.9, "slope_cm-1_per_GPa": 5.5, "kinetic_energy_and_motion": "O 100%; bends WO₄ groups"}, {"frequency_cm-1": 800, "symmetry": "Eg", "allowed_in": "Raman", "gruneisen_parameter": 0.3, "slope_cm-1_per_GPa": 3.8, "kinetic_energy_and_motion": "O 88%; stretches W–O antisymmetrically"}, {"frequency_cm-1": 806, "symmetry": "Au", "allowed_in": "infrared", "gruneisen_parameter": 0.25, "slope_cm-1_per_GPa": 3.2, "kinetic_energy_and_motion": "O 89%; stretches W–O antisymmetrically"}, {"frequency_cm-1": 811, "symmetry": "Eu", "allowed_in": "infrared", "gruneisen_parameter": 0.27, "slope_cm-1_per_GPa": 3.5, "kinetic_energy_and_motion": "O 88%; stretches W–O antisymmetrically"}, {"frequency_cm-1": 834, "symmetry": "Bg", "allowed_in": "Raman", "gruneisen_parameter": 0.21, "slope_cm-1_per_GPa": 2.7, "kinetic_energy_and_motion": "O 87%; stretches W–O antisymmetrically"}, {"frequency_cm-1": 937, "symmetry": "Bu", "allowed_in": "neither Raman nor infrared", "gruneisen_parameter": 0.25, "slope_cm-1_per_GPa": 3.7, "kinetic_energy_and_motion": "O 100%; stretches W–O symmetrically"}, {"frequency_cm-1": 938, "symmetry": "Ag", "allowed_in": "Raman", "gruneisen_parameter": 0.23, "slope_cm-1_per_GPa": 3.4, "kinetic_energy_and_motion": "O 100%; stretches W–O symmetrically"}], "bulk_modulus_GPa": 63, "percent_change_of_axes_for_1_percent_of_volume": {"a": 0.28, "c": 0.44}}, "measured": ["The measured highest Raman-active phonon that isn't an LO mode is 926 cm⁻¹, the highest Raman-active mode, at room temperature, by Raman scattering, on a single crystal (Manjón et al., arXiv:cond-mat/0605647, 2006).", "A measured frequency includes anharmonicity, which a harmonic one leaves out, and a mode that the measurement doesn't see can lie higher.", "Measured: bulk modulus 57 GPa (scheelite, powder x-ray diffraction under pressure).", "Measured: bulk modulus 52 GPa (scheelite, 300 K, powder x-ray diffraction under pressure)."], "structure": {"origin_choice": 2, "cell": {"a": 5.643, "c": 12.684}, "sites": [["Ba", "4a", 0, 0.25, 0.125], ["W", "4b", 0, 0.25, 0.625], ["O", "16f", 0.125, 0.0196, 0.7036]], "relaxed_in": "r²SCAN", "starting_structure": "a calculated one from the Materials Project"}, "ground_state": {"method": "r²SCAN", "program": "dft", "energy_above_hull_meV_per_atom": 0, "magnetic_order": "none"}, "notes_on_the_results": {"notes": ["This crystal's measured slopes, matched by symmetry and frequency, are from Manjón et al. (arXiv:cond-mat/0605647). A measured slope is often that of a straight line over several GPa, which can differ much from the slope at zero pressure, and from one experiment to another.", "A separate calculation of its harmonic spectrum, by frozen waves, found no imaginary mode at its own wavevectors."]}, "run_times": {"this_property": ["r²SCAN relaxation in a fixed cell, 5 runs (12 atoms, 200 k-points): from 7 s (1 step) to 15 s (5 steps) on 16 vCPUs (AMD EPYC), summing to 51 s.", "r²SCAN DFPT Γ-point phonons with their ground state, 3 runs (12 atoms, 4×4×4 k-mesh): 16 to 20 s each on 16 vCPUs (AMD EPYC), summing to 54 s.", "Together these used 28 vCPU-minutes."]}}